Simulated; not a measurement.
{"step": "Al(hfac)Cl2* → Al(hfac)Cl* + Cl*", "abbreviations": {"hfac": "hexafluoroacetylacetonate, C5HO2F6"}, "face": "θ-CuAl₂(101)", "about": "Part of a network of reactions for the thermal atomic layer deposition of CuAl2 on itself. The slab was cut from the crystal at rev-vdW-DF2's lattice (a = 6.044, c = 4.870 Å), and is 6.3 Å thick, with its lowest 42% of atoms held and Al and Cu outermost. In rev-vdW-DF2 its surface energy is 20% above that of the lowest face that was tried, (001), at chemical potentials midway between those of the film's equilibria with its two neighbouring solids. In rev-vdW-DF2's tests of this slab with Cl, CO and an adatom, a finer k-mesh than the energies' moved an energy of adsorption by up to 0.03 eV (2.5%), a wider cell (where the site was the same) by 0.01 eV (1.1%), and more held layers by 0.11 eV (10.4%), where the percentages are of those energies' mean size. By rev-vdW-DF2's static energies this ending would take up more Al even at the film's Al-poor limit, so a lone fragment here binds to a face that would probably be partly covered. The film is taken to be this form of the crystal, though it may grow in another, or be amorphous.", "method": "Plane-wave PAW DFT in our DFT code. rev-vdW-DF2 made the structures and vibrations, from starts that learned potentials proposed, and r²SCAN+rVV10, optB88-vdW and RPBE are single points on those structures. optB88-vdW is close kin to rev-vdW-DF2, so their agreement shows little, and RPBE has no dispersion, so it binds large fragments too weakly. A star marks what is adsorbed. Each fragment is alone in its cell on a clean face, where a film that grows is crowded and rough. Energies are electronic, with no zero-point energy unless they say so. The slab is Al64Cu32, with its lowest 40 atoms held, in a cell of 1.88 nm² by 25 Å, with a dipole correction. Its k-mesh is 2×2 shifted for structures and 2×2 shifted for energies, which are extrapolated from a Gaussian smearing of 0.2 eV. Each energy had a search for lower electronic states. rev-vdW-DF2's also tested for a magnet, and the other methods have spin only where it found one. Wavenumbers are with the slab held still, so by the reduced mass the stretch of a bond to one of its atoms is too low, by up to about half where that atom is much the lighter. Reactants and products are each at their lowest found, and apart, from runs that aren't among those timed here. Free molecules and solids were relaxed in rev-vdW-DF2 too, in cells and meshes of their own, and each method has one cutoff for them and the slab. Atoms count as bonded within 1.22 times the sum of their covalent radii plus 0.1 Å, and hollows of different stacking aren't told apart.", "search": "The learned potential PET-MAD began 18 scans and 40 guesses with the bonds half made, and refined the lowest, which it also tried at 24 other places. Another learned potential climbed from 32 copies of the lowest tops. DFT tried 1 of the lowest paths, and a lower one may exist. Moves between sites and conformers are taken to be faster than the step. One calculator jumped between all these structures, which is the likely cause of any warning on its trajectory's energy.", "known_errors": ["Against 15 barriers of small molecules on Ru, Rh, Ir and NiAl, derived from measurements (three are those of functionals that match molecular beams, one of them RPBE), the mean absolute error was 0.41 eV (46% of the mean size) in rev-vdW-DF2, 0.50 (55%) in r²SCAN+rVV10, 0.35 (39%) in optB88-vdW and 0.16 (18%) in RPBE. On average rev-vdW-DF2 put the 7 from the gas 0.56 eV (77%) too low, the 5 splittings on the surface 0.29 eV (31%) too low and the 3 recombinations 0.28 eV (22%) too high. In rev-vdW-DF2, 29 differences between them of over 0.2 eV (0.87 on average) were 58% off, and 86% had the right sign. So rev-vdW-DF2 missed our pass mark (0.2 eV and 25%, with differences under 50% off and 85% right in sign). RPBE met it. Trends between faces are barely tested. No measured case had a halogen, a precursor or a large ligand, or was on Mo or a silicide.", "In all 26 whole reactions that were checked against tabulated enthalpies (of metal halides, carbonyls and RuO₄), all four methods put the way from the gaseous precursor to the film too far uphill, by a mean 1.6 to 1.9 eV a molecule (47% to 57% of the mean size). Their spread doesn't show this error, and how it's shared among the steps is unknown.", "A random 162 steps were searched again on PET-MAD alone, about three times as hard and from another seed. In rev-vdW-DF2 its top was over 0.1 eV lower (about 14% of a typical barrier) in 24, and that much higher in 11. Only 10 of the lower ones were converged saddles that lead to the products, and those were at most 0.5 eV lower.", "As a test of the program alone, VASP made r²SCAN+rVV10 single points on the same structures for 1099 steps of smaller fragments without spin. Its barriers differed from our DFT code's by a mean 0.004 eV (0.6% of their mean size), and by at most 0.03."], "outcome": "The top is a saddle that was converged on DFT's forces, with a negative curvature along its mode. DFT relaxations from its two sides gave the structures before and after it. Those could stop at 0.05 eV/Å, so either may be a shelf and no true minimum.", "top_above_the_reactants_eV": {"rev-vdW-DF2": 0.24, "r²SCAN+rVV10": 0.11, "optB88-vdW": 0.32, "RPBE": 0.18, "range": "0.21 eV, 99% of their mean size (0.21 eV without RPBE)"}, "top_above_the_free_molecule_eV": {"rev-vdW-DF2": -1.41, "r²SCAN+rVV10": -1.63, "optB88-vdW": -1.61, "RPBE": 0.33, "range": "1.96 eV, 157% of their mean size (0.22 eV without RPBE)", "signs": "differ, but only by RPBE's"}, "reaction_energy_eV": {"rev-vdW-DF2": -0.51, "r²SCAN+rVV10": -0.73, "optB88-vdW": -0.44, "RPBE": -0.47, "range": "0.29 eV, 54% of their mean size (0.29 eV without RPBE)", "signs": "agree"}, "rates": {"about": "By transition-state theory, at kT/h over the highest in free energy of the top and the two sides, with no tunnelling, diffusion or count of equivalent paths. Where two fragments meet, a constant is per site, and is to be multiplied by both coverages. The adsorbate's atoms vibrate harmonically on a rigid slab, with imaginary modes and those under 50 cm⁻¹ raised to that, which understates the entropy of what is loosely bound.", "°C": [200, 300, 400], "forward": {"rev-vdW-DF2_zero_point_change_to_the_top_eV": -0.02, "rev-vdW-DF2_prefactor_over_the_top_at_300_°C_per_s": "2.7e+12", "log10_rate_constant_per_s": {"rev-vdW-DF2": [10.0, 10.5, 10.8], "r²SCAN+rVV10": [11.4, 11.6, 11.8], "optB88-vdW": [9.2, 9.8, 10.2], "RPBE": [10.7, 11.0, 11.3], "range": [2.2, 1.8, 1.6], "range_without_RPBE": [2.2, 1.8, 1.6]}}, "backward": {"rev-vdW-DF2_zero_point_change_to_the_top_eV": -0.01, "rev-vdW-DF2_prefactor_over_the_top_at_300_°C_per_s": "2.9e+12", "log10_rate_constant_per_s": {"rev-vdW-DF2": [4.5, 5.9, 6.9], "r²SCAN+rVV10": [3.6, 5.1, 6.2], "optB88-vdW": [4.5, 5.9, 6.9], "RPBE": [5.6, 6.8, 7.7], "range": [2.0, 1.7, 1.5], "range_without_RPBE": [0.9, 0.8, 0.7]}}, "from_the_gas": {"about": "Of an ideal gas that is trapped at every collision, and then either leaves or takes this step, on 15 sites a nm².", "collisions_per_site_and_s_at_10_Pa": [4600.0, 4200.0, 3900.0], "log10_chance_per_collision": {"rev-vdW-DF2": [0.0, 0.0, 0.0], "r²SCAN+rVV10": [0.0, 0.0, 0.0], "optB88-vdW": [0.0, 0.0, 0.0], "RPBE": [-9.9, -9.2, -8.7], "range": [9.9, 9.2, 8.7], "range_without_RPBE": [0.0, 0.0, 0.0]}}}, "in_rev-vdW-DF2": {"apart": {"Al(hfac)Cl2*": "Cl to 1 Al; C to 1 Al; O to 1 Al", "Al(hfac)Cl*": "Al to 2 Al and 1 Cu; O to 1 Al (×2); C to 1 Al", "Cl*": "Cl to 1 Al and 1 Cu"}, "along_the_path": {"before": {"eV_against_the_top_on_the_structures_mesh": -0.08, "parting_Al1–Cl2_Å": 2.75, "bonded": "Al to 1 Al and 1 Cu; Cl to 1 Al; C to 1 Cu; O to 1 Al"}, "top": {"eV_against_the_top_on_the_structures_mesh": 0.0, "parting_Al1–Cl2_Å": 3.63, "bonded": "Al to 1 Al and 1 Cu; Cl to 1 Al; C to 1 Cu; O to 1 Al"}, "after": {"eV_against_the_top_on_the_structures_mesh": -0.38, "parting_Al1–Cl2_Å": 4.5, "bonded": "Al to 2 Al and 1 Cu; Cl to 1 Al and 1 Cu; O to 1 Al (×2); C to 1 Cu"}}, "at_the_top": {"bonds_to_the_slab_Å": {"Al1–Cu(s)": [2.54], "Al1–Al(s)": [2.76], "Cl2–Al(s)": [2.15], "C8–Cu(s)": [2.1], "O9–Al(s)": [1.8]}, "own_bonds_Å": {"Al1–Cl3": 2.12, "Al1–O4": 1.76, "O4–C5": 1.33, "C5–C6": 1.36, "C6–C8": 1.48, "Al1–O9": 1.87, "C8–O9": 1.48, "C8–C10": 1.52, "C10–F11": 1.36, "C10–F12": 1.35, "C10–F13": 1.37, "C5–C14": 1.52, "C14–F15": 1.36, "C14–F16": 1.36, "C14–F17": 1.35}, "bader_charge_e": -1.61, "bader_charges_e": {"Al1": 2.26, "Cl2": -0.79, "Cl3": -0.8, "O4": -1.32, "C5": 0.62, "C6": -0.04, "C8": 0.23, "O9": -1.43, "C10": 1.71, "F11": -0.64, "F12": -0.62, "F13": -0.66, "C14": 1.72, "F15": -0.64, "F16": -0.65, "F17": -0.62}, "work_function_eV": {"clean": 4.58, "with_it": 5.48}, "d_band_centre_of_the_bonded_atoms_when_clean_eV": -3.3, "largest_move_of_a_slab_atom_Å": 0.73, "wavenumbers_cm-1": "22i 22 32 45 47 52 64 70 72 89 102 108 128 158 180 224 236 261 292 299 302 329 371 392 476 486 496 505 538 552 598 608 654 676 705 738 772 786 864 917 1016 1048 1070 1082 1096 1127 1167 1237 1345 1576 3101", "structure_Å": "Al1 0.00 0.00 2.03; Cl2 -0.24 3.62 2.16; Cl3 1.59 0.82 3.17; O4 -1.45 -0.52 2.88; C5 -1.97 -1.75 2.78; C6 -1.41 -2.87 2.26; H7 -1.99 -3.79 2.34; C8 -0.05 -3.01 1.69; O9 0.59 -1.69 1.49; C10 0.85 -3.73 2.69; F11 0.38 -4.97 2.98; F12 0.97 -3.05 3.86; F13 2.13 -3.89 2.22; C14 -3.35 -1.80 3.42; F15 -4.17 -0.83 2.92; F16 -3.98 -2.99 3.23; F17 -3.27 -1.59 4.75; Cu(s) -0.46 0.83 -0.32; Al(s) 0.59 -1.38 -0.28; Al(s) -0.55 3.38 0.05; Cu(s) -0.03 -4.01 -0.15"}}, "notes": ["Whatever has over nine atoms other than H is in a wider cell than the rest. Each energy is taken against its own cell's clean slab.", "In RPBE the reactant lies above the free molecule at this structure, so that method's rates here mean little.", "No barrier was sought between the gas and its adsorbed state."], "doubts": ["Some of these results are doubtful; see the notes after them."], "notes_on_the_results": {"doubts": ["Al(hfac)Cl2* moves an atom of the slab by 0.76 Å, so it doesn't simply lie on the face as that was cut."]}, "run_times": ["a search for a fragment's poses with the learned potential PET-MAD (113 atoms): 1,202 s on 16 vCPUs (AMD EPYC).", "a search for a step's saddles with the learned potential PET-MAD (113 atoms): 2,660 s on 16 vCPUs (AMD EPYC).", "rev-vdW-DF2 search for a saddle and its ends in our DFT code, with the learned potential PET-MAD choosing the steps (113 atoms): 638 s on 16 vCPUs (AMD EPYC).", "rev-vdW-DF2 relaxation of a slab in our DFT code (96 atoms): 142 s on 16 vCPUs (Intel Xeon).", "rev-vdW-DF2 single point on a slab in our DFT code, with a search for lower electronic states, 3 runs (96 to 113 atoms): 40 to 200 s each on 16 vCPUs (Intel Xeon).", "r²SCAN+rVV10 single point on a slab in our DFT code, with a search for lower electronic states, 2 runs (96 to 113 atoms): 136 to 157 s each on 16 vCPUs (AMD EPYC, Intel Xeon).", "optB88-vdW single point on a slab in our DFT code, with a search for lower electronic states, 2 runs (96 to 113 atoms): 31 to 90 s each on 16 vCPUs (AMD EPYC).", "RPBE single point on a slab in our DFT code, with a search for lower electronic states, 2 runs (96 to 113 atoms): 27 to 38 s each on 16 vCPUs (AMD EPYC).", "searches for saddles and their ends with a learned potential, and not DFT (113 atoms): 33 s on one shared H100.", "rev-vdW-DF2 force constants of an adsorbate by finite differences in our DFT code, 3 runs (113 atoms): 898 to 1,168 s each on 16 vCPUs (AMD EPYC)."]}